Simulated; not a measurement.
{"formula": "ZnPt(CN)4", "space_group": "P4_2/mcm", "property": "elastic stiffness", "method": {"name": "r²SCAN, from the stresses under strains of about 1% with the atoms relaxed, at 0 K", "program": "dft", "known_error": "In our tests of r²SCAN on semiconductors and insulators without moments, the bulk modulus was typically 6% from the measured one (167 crystals), and the shear modulus 4%, mostly too high (57)."}, "notes": ["The constants are the independent ones, in Voigt's notation, with x along a and y in the plane of a and b.", "The values leave out spin–orbit coupling.", "The remaining notes are on the crystal's structure and ground state.", "The gap in r²SCAN is typically 20 to 30% too narrow, by our tests.", "With spin–orbit coupling a gap in r²SCAN is usually too narrow, so it needn't be nearer the real one than the gap without."], "structure": {"cell": {"a": 5.357, "c": 13.429}, "sites": [["Zn", "2b", 0, 0, 0.25], ["Pt", "2c", 0.5, 0.5, 0], ["C", "8o", 0.3154, 0.3154, 0.1033], ["N", "8o", 0.2055, 0.2055, 0.1631]], "relaxed_in": "r²SCAN", "starting_structure": "a measured one from the Crystallography Open Database"}, "values": {"bulk_modulus_GPa": null, "shear_modulus_GPa": null, "young_modulus_GPa": null, "poisson_ratio": null, "elastically_stable": null, "elastic_constants_GPa": {"C11": 51.2, "C12": 51.2, "C13": 73.7, "C33": 128, "C44": -0.1, "C66": 9.2}, "density_g_per_cm3": 3.14}, "ground_state": {"method": "r²SCAN", "program": "dft", "energy_above_hull_meV_per_atom": 225, "magnetic_order": "none"}, "notes_on_the_results": {"notes": ["No moduli are given, since the strain ε₄ costs too little to tell whether the crystal is mechanically stable."]}, "run_times": {"this_property": ["r²SCAN relaxation in a fixed cell for the elastic constants, 5 runs (20 atoms, 64 k-points): from 11 s (1 step) to 18 s (4 steps) on 16 vCPUs (AMD EPYC), summing to 75 s."]}}